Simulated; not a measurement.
{"formula": "Pr2Ge2O7", "space_group": "P1", "property": "relaxed structure and formation energy", "method": {"name": "r²SCAN", "program": "our DFT code", "known_error": "On compounds of trivalent lanthanides with 4f in the core in our tests, it missed measured volumes by 1.5% and five formation enthalpies by 0.1 eV per atom on average. Its competing phases and elements may have used any of our builds. Put on one zero, their energies agreed within 0.13 meV per atom in nine of ten, but about one magnetic run in fifty ended in another state."}, "notes": ["A learned potential took the relaxation's first steps, and DFT finished it. No distortion of lower symmetry was looked for, except any that an order of spins or orbitals brings, so the crystal may be unstable against one.", "The hull is built from a list of measured and predicted phases of these elements, in the same method. Most of those were relaxed by a learned potential and then loosely by DFT, which in a few left the potential's cell as it was.", "A label such as Pr1 counts that element's sites, in the structure's order.", "The formation energy is relative to double hcp Pr, diamond Ge and O₂ molecules.", "Pr is calculated as trivalent, with its 4f electrons held in the core, so their moment and levels are left out. Its PAW file is pslibrary's, regenerated with an added f projector that was set by agreement with VASP.", "Holding 4f in the core leaves false steps in formation energy from one lanthanide to the next. In our tests against measurement, and relative to La₂O₃, the sesquioxides in plain r²SCAN are bound too weakly by 0.4 eV for each Pr, 0.25 for Nd and 0.1 for Sm, and too strongly by up to 0.1 for Tb to Er and 0.2 for Tm. Gd's and Lu's, with 4f in the valence, are 0.15 and 0.2 too weak on that scale. The steps are smaller in alloys. The energy above the hull mostly cancels these steps. A frozen 4f shell overstates the lanthanides' contraction. In our r²SCAN tests against measured cells, insulators' volumes were typically 2% too large with Pr or Nd and 1 to 2% too small with Dy to Tm, against 0.5% too large with Y, La or Lu. Pr's filled 4f level can really lie above the anions' bands, and narrow the gap greatly. Pr₂O₃'s measured optical gap is 3.9 eV (quoted by Boust et al., arXiv:2110.00400), while in our test HSE06 gave 5.3 with Pr's 4f shell frozen.", "The gap in r²SCAN is usually too narrow, unless a real 4f level lies inside it."], "values": {"formation_energy_eV_per_atom": -2.751, "energy_above_hull_meV_per_atom": 0, "band_gap_eV": 4.44, "gap_is_direct": false, "least_direct_gap_eV": 4.47, "density_g_per_cm3": 5.83, "volume_Å3_per_atom": 13.97, "magnetic_order_without_4f_moments": "none", "dimensions_of_bonding": 3, "is_polar": true, "nearest_neighbours_Å": {"Ge–O": 1.71, "Pr–O": 2.33}, "neighbours": {"Pr1": "8 O at 2.33 to 2.91 Å", "Pr2": "8 O at 2.34 to 2.69 Å", "Pr3": "9 O at 2.42 to 2.91 Å", "Pr4": "8 O at 2.42 to 3.03 Å [1 more O at 3.36 Å]", "Ge1, Ge2, Ge3 and Ge4": "4 O at 1.71 to 1.82 Å [GeO₄ tetrahedron, angles 97 to 124°]", "O1, O4, O6, O8, O9 and O11": "1 Ge at 1.71 to 1.73 Å and 2 Pr at 2.33 to 2.55 Å", "O2, O3, O12, O13 and O14": "1 Ge at 1.76 to 1.78 Å and 3 Pr at 2.42 to 2.75 Å", "O5": "1 Ge at 1.75 Å and 3 Pr (1 at 2.42, 1 at 2.65 and 1 at 2.91 Å)", "O7": "2 Ge at 1.77 and 1.82 Å (114° apart) and 1 Pr at 2.48 Å", "O10": "2 Ge at 1.79 and 1.82 Å (121° apart) and 2 Pr at 2.91 and 3.03 Å"}, "shortest_distances_of_other_pairs_Å": {"Ge–Ge": 3.02, "Pr–Ge": 3.27, "Pr–Pr": 3.66}, "lowest_mixture_of_other_formulas": [{"formula": "Pr2Ge3O9", "space_group": "P-1", "share_of_atoms": 0.636, "formation_energy_eV_per_atom": -2.55, "structure_is_by_analogy": true}, {"formula": "Pr2GeO5", "space_group": "P2_1/c", "share_of_atoms": 0.364, "formation_energy_eV_per_atom": -3.043, "structure_is_by_analogy": true}], "energy_above_that_mixture_meV_per_atom": -21}, "structure": {"cell": {"a": 6.873, "b": 7.033, "c": 7.061, "alpha": 64.32, "beta": 87.54, "gamma": 88.57}, "sites": [["Pr", "1a", 0, 0, 0], ["Pr", "1a", 0.0545, 0.5121, 0.4806], ["Pr", "1a", 0.2952, 0.9842, 0.4868], ["Pr", "1a", 0.5652, 0.4233, 0.8423], ["Ge", "1a", 0.1012, 0.4761, 0.9654], ["Ge", "1a", 0.4607, 0.8634, 0.0332], ["Ge", "1a", 0.5637, 0.4216, 0.3457], ["Ge", "1a", 0.7979, 0.9929, 0.5012], ["O", "1a", 0.0118, 0.6105, 0.107], ["O", "1a", 0.2412, 0.6087, 0.7271], ["O", "1a", 0.2447, 0.2481, 0.0947], ["O", "1a", 0.291, 0.9587, 0.84], ["O", "1a", 0.324, 0.7966, 0.2687], ["O", "1a", 0.3434, 0.3298, 0.4769], ["O", "1a", 0.5509, 0.6031, 0.0771], ["O", "1a", 0.6164, 0.8215, 0.6488], ["O", "1a", 0.6485, 0.0417, 0.976], ["O", "1a", 0.6587, 0.2029, 0.3032], ["O", "1a", 0.7038, 0.4923, 0.4986], ["O", "1a", 0.9158, 0.3825, 0.8596], ["O", "1a", 0.9612, 0.8838, 0.3755], ["O", "1a", 0.9653, 0.1045, 0.6057]], "relaxed_in": "r²SCAN", "before_relaxation": {"source": "a calculated one from the Open Quantum Materials Database", "space_group": "P1", "cell": {"a": 6.862, "b": 7.008, "c": 7.034, "alpha": 64.35, "beta": 87.56, "gamma": 88.69}, "sites": [["Pr", "1a", 0, 0, 0], ["Pr", "1a", 0.0595, 0.5108, 0.4827], ["Pr", "1a", 0.2977, 0.9852, 0.4854], ["Pr", "1a", 0.5689, 0.4238, 0.8419], ["Ge", "1a", 0.1053, 0.476, 0.9681], ["Ge", "1a", 0.4635, 0.8659, 0.0305], ["Ge", "1a", 0.5681, 0.4245, 0.3451], ["Ge", "1a", 0.8006, 0.9939, 0.5], ["O", "1a", 0.0126, 0.611, 0.1107], ["O", "1a", 0.2462, 0.6103, 0.7261], ["O", "1a", 0.2508, 0.2455, 0.097], ["O", "1a", 0.2896, 0.96, 0.8389], ["O", "1a", 0.3318, 0.7931, 0.2728], ["O", "1a", 0.3481, 0.3278, 0.4816], ["O", "1a", 0.558, 0.605, 0.0725], ["O", "1a", 0.6165, 0.8227, 0.6497], ["O", "1a", 0.6529, 0.0463, 0.9704], ["O", "1a", 0.6625, 0.2051, 0.2968], ["O", "1a", 0.7093, 0.4959, 0.4994], ["O", "1a", 0.9184, 0.3824, 0.8593], ["O", "1a", 0.9662, 0.8821, 0.3752], ["O", "1a", 0.97, 0.108, 0.6044]]}}, "notes_on_the_results": {"notes": ["Through its 8 to 9 O, each Pr shares faces with 0 to 2 Pr, edges with 3 to 4 Pr and 1 to 3 Ge, and corners with 0 to 2 Pr and 4 to 6 Ge. Through its 4 O, each Ge shares edges with 1 to 3 Pr, and corners with 3 to 6 Pr and 0 to 2 Ge (Ge–O–Ge 114 to 121°).", "Learned potentials relaxed some other structures of this formula and put them higher, and DFT didn't calculate them, so one may still be lower. The nearest are in space groups C2 and Fd-3m, and are estimated to lie about 45 and 90 meV per atom higher.", "The relaxed crystal is itself among the listed phases, one built by analogy with a form of La₂Ge₂O₇.", "No moments survive from a start with parallel spins.", "The band gap is indirect, from the zone-boundary point k = (0, 0.5, 0.5) to Γ. The least direct gap lies at Γ. Here k is in the reciprocal axes of the conventional cell."]}, "run_times": {"relaxation_and_ground_state": ["The learned potential PET-OMat, first guess at the structure, which DFT may not use (22 atoms): 23 s on 4 vCPUs (AMD EPYC).", "Our DFT code, r²SCAN single point, 2 runs (22 atoms): 8 s (36 k-points, spin-polarised) and 14 s (144 k-points) on 16 vCPUs (AMD EPYC).", "Our DFT code, r²SCAN relaxation (22 atoms, 36 k-points, 7 steps): 11 s on 16 vCPUs (AMD EPYC).", "Our DFT code, r²SCAN single point with band energies, 2 runs (22 atoms, 36 k-points): 9 s (bands at 52 k-points) and 16 s (bands at 139 k-points) on 16 vCPUs (AMD EPYC).", "Together these used 17 vCPU-minutes."]}}